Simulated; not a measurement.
{"formula": "CuNb4Te2Se6", "space_group": "C2/m", "property": "magnetic ground state among collinear orders", "method": {"name": "r²SCAN+rVV10", "program": "dft", "known_error": "On metals with no moment on V to Ni or in an f shell in our tests, it told rightly whether a magnet has a net moment or is an antiferromagnet in 4 of 7, gave moments to 7 of 18 that have no magnetic order, and made weak magnets' moments several times too large. Its competing phases and elements may have used any of our builds. Put on one zero, their energies agreed within 0.13 meV per atom in nine of ten, but about one magnetic run in fifty ended in another state."}, "notes": ["The moments are spins alone, and a site's is that within a sphere whose radius is about 0.4 of its atom's shortest bond.", "A label such as Nb1 counts that element's sites, in the structure's order.", "The values with spin–orbit coupling rest on a further run, with no atom moved and the spins started along c. All the others leave it out."], "caution": "Some of these results are doubtful; see the notes after them.", "structure": {"cell": {"a": 26.968, "b": 3.542, "c": 6.1, "beta": 101.11}, "sites": [["Cu", "2a", 0, 0, 0], ["Nb", "4i", 0.1181, 0, 0.1], ["Nb", "4i", 0.3817, 0, 0.3853], ["Te", "4i", 0.1911, 0, 0.8363], ["Se", "4i", 0.0563, 0, 0.7125], ["Se", "4i", 0.3211, 0, 0.6739], ["Se", "4i", 0.4434, 0, 0.7748]], "relaxed_in": "r²SCAN+rVV10", "starting_structure": "a calculated one, made by putting other elements into a structure from the Materials Project or the Crystallography Open Database and relaxing it with the learned potential PET-OMat"}, "values": {"magnetic_order": "antiferromagnetic", "kind_of_order_is_decided_in_this_method": false, "net_moment_μB_per_formula_unit": 0.0, "site_moments_μB": {"Nb1": [0.06, -0.06], "Nb2": [0.21, -0.21]}, "with_spin_orbit": {"sizes_of_spin_moments_μB": {"Nb": {"from": 0.05, "to": 0.2}}}, "without_it_on_the_same_k_points": {"sizes_of_spin_moments_μB": {"Nb": {"from": 0.05, "to": 0.21}}}, "list_of_orders": [{"order": "the ground state's order (spins opposed in all of the Nb2–Nb2 pairs at 6.09 Å and none at 7.71 Å)", "energy_meV_per_magnetic_atom": -2.9}, {"order": "spins opposed in all of the Nb2–Nb2 pairs at 6.09 Å and all at 7.71 Å", "energy_meV_per_magnetic_atom": -2.3}, {"order": "no moments", "energy_meV_per_magnetic_atom": 0}]}, "ground_state": {"method": "r²SCAN+rVV10", "program": "dft", "energy_above_hull_meV_per_atom": 42}, "notes_on_the_results": {"notes": ["By their coarse meshes of k-points, the list's energies can be several meV off.", "The magnetic order is undecided, since the lowest states are too close to rank with confidence. The values are for one of them. Spins are parallel out to 3.54 Å, and opposed in all of the Nb2–Nb2 pairs at 6.10 Å and in none at 6.26 Å. The spins form (001) layers 1.4 to 4.6 Å apart, two up and two down. Only some starts reach its moments, and DFT often gives such a metal moments that the real one lacks, so this one's may not be real.", "This is the lowest state found from 12 collinear starts. The list's distances and energies, per magnetic atom, are from rougher runs with fewer k-points, on the structure relaxed from parallel spins. With the two compared states relaxed and with the full k-points, this state lies 3.7 meV per magnetic atom below the state without moments. The atoms that count as magnetic here are half of the Nb."]}}